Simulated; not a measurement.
{"formula": "KPuO2", "space_group": "R-3m", "property": "magnetic ground state among collinear orders", "method": {"name": "r²SCAN", "program": "dft", "known_error": "On compounds of Ce, Yb and the actinides in our tests, it told rightly whether a magnet has a net moment or is an antiferromagnet in 29 of 41, and gave moments to 30 of 43 that have no magnetic order."}, "notes": ["The moments are spins alone, and a site's is that within a sphere whose radius is about 0.4 of its atom's shortest bond.", "The values with spin–orbit coupling rest on a further run, with no atom moved and the spins started along c. All the others leave it out. A small change in an actinide's spin doesn't show that the coupling matters little.", "A partly filled 5f shell has several states in r²SCAN, and a calculation can end in one that is up to 0.1 eV per atom above the lowest, with another gap and another ranking of the magnetic orders.", "The moments on plutonium are the spins alone, without the orbital moment, which opposes the spin and is usually as large or larger. The real moments on plutonium, and their order, may be quite different, or they may vanish. With five 5f electrons plutonium's real moment is about 1 μB at most, and with six it is zero, so a larger spin here doesn't mean a larger real moment.", "r²SCAN puts the filled 5f levels of plutonium too high and the empty ones too low, so the real gap may be much wider than r²SCAN's, as it was by 1.5 to 2 eV in our tests of three dioxides."], "caution": "Some of these results are doubtful; see the notes after them.", "values": {"magnetic_order": "ferromagnetic", "kind_of_order_is_decided_in_this_method": false, "net_moment_μB_per_formula_unit": 5.0, "magnetisation_T": 0.84, "site_moments_μB": {"Pu": 4.4, "O": -0.05}, "with_spin_orbit": {"sizes_of_spin_moments_μB": {"Pu": 4.23}, "net_spin_moment_μB_per_formula_unit": 4.85}, "without_it_on_the_same_k_points": {"sizes_of_spin_moments_μB": {"Pu": 4.4}, "net_spin_moment_μB_per_formula_unit": 5.0}, "list_of_orders_from_another_structure_or_filling": [{"order": "parallel spins", "energy_meV_per_magnetic_atom": 0}, {"order": "spins opposed in none of the Pu–Pu pairs at 3.57 Å, none at 3.61 Å and all at 6.52 Å", "energy_meV_per_magnetic_atom": 0.1}, {"order": "spins opposed in all of the Pu–Pu pairs at 3.57 Å, half at 3.61 Å and half at 6.52 Å", "energy_meV_per_magnetic_atom": 3.3}, {"order": "spins opposed in none of the Pu–Pu pairs at 3.57 Å, all at 3.61 Å and all at 6.52 Å", "energy_meV_per_magnetic_atom": 23}]}, "structure": {"cell": {"a": 3.6, "c": 18.582}, "sites": [["K", "3a", 0, 0, 0], ["Pu", "3b", 0, 0, 0.5], ["O", "6c", 0, 0, 0.2302]], "relaxed_in": "r²SCAN", "starting_structure": "a calculated one from the Alexandria database"}, "ground_state": {"method": "r²SCAN", "program": "dft", "energy_above_hull_meV_per_atom": 0}, "notes_on_the_results": {"notes": ["By their coarse meshes of k-points, the list's energies can be several meV off.", "The runs in the list of orders had another structure, spin state or filling of the orbitals than the ground state, so their energies don't measure the coupling of its spins.", "The magnetic order is undecided, since the lowest states are too close to rank with confidence. One of them has opposed spins and no net moment, and the values are for another.", "This is the lowest state found from 18 collinear starts. The list's distances and energies, per Pu, are from rougher runs with fewer k-points, on one structure close to the final one. With the two compared states relaxed and with the full k-points, the best other state (spins opposed in half of the pairs at 3.57 Å, 3/4 at 3.61 Å and 1/4 at 6.52 Å) lies 0.7 meV per Pu higher. In the rougher runs, an opposed order at +3.3 meV per Pu has a gap in r²SCAN that is 0.43 eV wider than parallel spins'. The list leaves out further states, from +23 up.", "Parallel spins gain 141 meV per Pu on leaving the crystal's symmetry, under which the electrons share a degenerate level's orbitals equally. That comes from filling some of those orbitals rather than others, together with the distortion, and mostly from the filling if the atoms hardly move.", "Spin–orbit coupling, which the search of orders leaves out, splits an f shell's levels by itself, so the real crystal may gain nothing by distorting.", "A distortion to a lower symmetry strains the crystal by up to 0.9%, which is averaged out in the structure that is given. Before that averaging, Pu has 6 O (4 at 2.38 and 2 at 2.42 Å)."]}}